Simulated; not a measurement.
{"formula": "Na2LiAlH6", "space_group": "R-3", "property": "orbital make-up of the electronic states", "method": {"name": "r²SCAN, with Löwdin's projections of the states", "program": "our DFT code", "known_error": "In our tests on 61 crystals, our DFT code and VASP agreed within 0.05 eV on a centre and 1 point on a share nine times in ten, but another choice of orbitals often changes a share by 10 to 60% of itself, and typically moves a centre by 0.1 eV, or by 0.3 for an early metal's d and 0.7 for a metal's p."}, "notes": ["Our DFT code projects the states on free atoms' orbitals, made orthogonal by Löwdin's method, and our own script averages over energy, so counts and shares are approximate.", "A shell's centre is the mean energy of the middle 80% of its filled states, over all its element's atoms, and its marks are the means around their 10% and 90% points. Its count includes its share of the bonds, so a formally empty shell has one too.", "Energies are from the valence-band top, and states are counted down to −12 eV, or −17 for Al 3p. A shell may have gaps between its marks, so its centre is a mean and needn't be a level. Weight in a distant band can pull a mark far out, and the centre too.", "The shares of the highest filled and the lowest empty state are means over any states that are degenerate with them. Those within 0.3 eV can differ, since a flatter band nearby can outweigh that state.", "The remaining notes are on the crystal's structure and ground state.", "The gap in r²SCAN is typically 20 to 30% too narrow, by our tests."], "caution": "Some of these results are doubtful; see the notes after them.", "structure": {"cell": {"a": 5.166, "c": 12.607}, "sites": [["Na", "6c", 0, 0, 0.2506], ["Li", "3a", 0, 0, 0], ["Al", "3b", 0, 0, 0.5], ["H", "18f", 0.0195, 0.4591, 0.2461]], "relaxed_in": "r²SCAN", "starting_structure": "a calculated one from the Alexandria database"}, "values": {"filled_shells": {"Al 3p": {"electrons_per_atom": 2.2, "centre_eV": -3.29, "lower_mark_eV": -4.2, "upper_mark_eV": -2.4}, "H 1s": {"electrons_per_atom": 1.4, "centre_eV": -2.53, "lower_mark_eV": -5.9, "upper_mark_eV": -0.6}}, "shares_within_0.3_eV_of_the_valence_band_top_percent": {"H 1s": 95, "Al 3p": 1, "the rest": 4}, "shares_within_0.3_eV_of_the_conduction_band_bottom_percent": {"H 1s": 3, "the rest": 97}, "shares_of_the_highest_filled_state_percent": {"H 1s": 95, "the rest": 5}, "shares_of_the_lowest_empty_state_percent": {"H 1s": 1, "the rest": 99}}, "ground_state": {"method": "r²SCAN", "program": "our DFT code", "energy_above_hull_meV_per_atom": 0, "magnetic_order": "none"}, "notes_on_the_results": {"notes": ["The rest of the states lies in shells that aren't named, such as most elements' outer s, or in no orbital, as between the atoms. At the conduction-band bottom it is so large that the named shells are a poor description. Most metals' empty p shells aren't projected on, so their neighbours' counts and shares take in part of that weight."]}, "run_times": {"this_property": ["Our DFT code, r²SCAN single point with density of states (10 atoms, 6×6×6 k-mesh, 13×13×13 k-mesh for the density of states): 8 s on 16 vCPUs (Intel Xeon)."]}}